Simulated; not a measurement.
{"formula": "FrPoF6", "space_group": "R-3m", "property": "magnetic ordering temperature, exchange couplings and magnons", "method": {"name": "r²SCAN linear response, with a classical Monte Carlo", "program": "The DFT code and UppASD 6.0.2", "known_error": "Our tests had too few crystals with such spins to give its error."}, "notes": ["These values belong to the calculated collinear order, which may well not be the real one, and another order would have others.", "The spins are turned slightly, with all the electrons free to relax, and the energy is mapped on E = −Σ J e·e over pairs of unit vectors, so a positive J favours parallel spins.", "The response is on a k-mesh of 160 points, with 92 empty bands and a smearing of 0.05 eV.", "The Curie–Weiss temperature is much rougher than an ordering temperature, and can have the wrong sign where couplings compete.", "The values leave out spin–orbit coupling.", "The remaining notes are on the crystal's structure and ground state.", "Nearly all the compounds of Fr and Po from which the hull is built are copies of like elements' compounds, so a missing competing phase is likelier than usual.", "Without spin–orbit coupling, the gap in r²SCAN of a compound of Pb, Bi or Po can be far wider than the real one, as it is in PbTe and Bi₂Te₃.", "r²SCAN can choose the wrong magnetic order, or give one to a crystal that really has none."], "caution": "Some of these results are doubtful; see the notes after them.", "structure": {"cell": {"a": 8.346, "c": 8.448}, "sites": [["Fr", "3a", 0, 0, 0], ["Po", "3b", 0, 0, 0.5], ["F", "18h", 0.1141, 0.8859, 0.6447]], "relaxed_in": "r²SCAN", "starting_structure": "a guess, made by putting other elements into another crystal's structure, with its cell estimated from like compounds, by learned potentials and a fit to DFT's volumes"}, "values": {"curie_temperature_K": null}, "ground_state": {"method": "r²SCAN", "program": "dft", "energy_above_hull_meV_per_atom": 0, "magnetic_order": "ferromagnetic", "kind_of_order_is_decided_in_this_method": false}, "notes_on_the_results": {"notes": ["None of the figures below is given as a value, since its spins lie on molecules or small clusters, whose atoms turn together, and the model takes each atom for a spin of its own.", "In this calculation it is an insulator, with a gap of 0.38 eV. That is judged on a k-mesh, between whose points so narrow a gap may close. Its spins are Po 0.28 and F 0.12 μB, with what they induce around them.", "The chief couplings in meV, each with the first atom's number of such neighbours: Po–F +29.7 (6 at 2.05 Å); F–F +10.7 (2 at 2.86 Å), +11.1 (2 at 2.95 Å), −0.06 (2 at 3.19 Å), +0.03 (1 at 3.53 Å), +0.01 (4 at 3.93 Å), +19.3 (1 at 4.11 Å).", "All of one atom's couplings add up to: Po +177, F +92.3 meV. The model fades them out between 7 and 14 Å, and each sum is of the faded ones, though the chief couplings are given whole.", "Cooled in UppASD, the model ends in a spiral or canted state, 0.21 meV per spin below this order. That gain is 0.4% of the cooled state's energy. In that state the F–F pairs at 3.19 Å that are parallel in this order have a mean cosine of −0.67, and the Po–F pairs at 4.53 Å that are parallel in this order have a mean cosine of −0.67.", "In a classical Monte Carlo (UppASD) it is disordered even at a twenty-fifth of the 429 K of mean field, so no ordering temperature or magnons are given. Its couplings of over a twentieth of the strongest join the spins only into small groups. The Curie–Weiss temperature is +404 K for these classical spins.", "With the same couplings, quantum spins that all had one S would have mean-field and Curie–Weiss temperatures (S + 1)/S times as large as these classical ones. But the model's moments differ in size, and if the real spins do too, no such factor holds.", "The remaining notes are on the crystal's structure and ground state.", "The magnetic order is undecided, since a rougher run with opposed spins, which are slight within the atomic spheres, ended near or below parallel spins and wasn't followed up."]}, "run_times": {"this_property": ["r²SCAN single point (8 atoms, 100 k-points, spin-polarised, light settings): 14 s on 4 vCPUs (Intel Xeon).", "r²SCAN single point with exchange couplings (8 atoms, 160 k-points, spin-polarised): 11 min on 4 vCPUs (Intel Xeon).", "UppASD, classical Heisenberg Monte Carlo temperature scan with the model's ground state (7 spins and 1,672 couplings per cell, supercells of some thousands of spins): 13 s on 16 vCPUs (AMD EPYC).", "Together these used 48 vCPU-minutes."]}}